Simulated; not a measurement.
{"formula": "La2MgCu4Zn3", "space_group": "P-4m2", "property": "plasma frequency and Fermi velocity", "method": {"name": "r²SCAN", "program": "The DFT code and BoltzTraP2 26.3.1", "known_error": "In our tests on 28 metals, its plasma frequencies missed the measured ones by 13% in the median and were mostly too high, most of all in the magnets Fe and FeSn, at 1.7 and 2.6 times the measured."}, "notes": ["BoltzTraP2 interpolated the bands from 702 irreducible k-points. The sums over the Fermi surface are at 300 K, without spin–orbit coupling. The plasma frequency is Drude's, unscreened. All electrons are taken to have one mean free path λ, which isn't calculated. Correlations that make electrons heavier are left out."], "structure": {"cell": {"a": 4.221, "c": 10.586}, "sites": [["La", "2g", 0, 0.5, 0.2676], ["Mg", "1a", 0, 0, 0], ["Cu", "1c", 0.5, 0.5, 0.5], ["Cu", "1d", 0, 0, 0.5], ["Cu", "2g", 0, 0.5, 0.8532], ["Zn", "1b", 0.5, 0.5, 0], ["Zn", "2g", 0, 0.5, 0.6174]], "relaxed_in": "r²SCAN", "starting_structure": "a calculated one from the Alexandria database"}, "values": {"plasma_frequency_eV": 4.43, "rms_fermi_velocity_1e5_m_per_s": 4.5, "resistivity_times_mean_free_path_1e-16_ohm_m2": 12.1, "lowest_plasma_frequency_eV": 3.82, "highest_plasma_frequency_eV": 4.71, "resistivity_times_mean_free_path_along_best_axis_1e-16_ohm_m2": 10.6, "resistivity_times_mean_free_path_along_worst_axis_1e-16_ohm_m2": 17.0}, "ground_state": {"method": "r²SCAN", "program": "dft", "energy_above_hull_meV_per_atom": 67, "magnetic_order": "none"}, "notes_on_the_results": {"notes": ["The plasma frequency is 4.71 eV in the ab plane and 3.82 along c, with a root mean square of 4.43. On their own k-mesh, these sums have 0.70 states per eV and atom at the Fermi level.", "The resistivity times λ is 10.6 × 10⁻¹⁶ Ω m² in the ab plane and 17.0 along c, with a harmonic mean of 12.1."]}, "run_times": {"this_property": ["r²SCAN single point with band energies (10 atoms, 256 k-points, bands at 50 k-points): 29 s on 4 vCPUs (AMD EPYC).", "r²SCAN single point with band energies, 6 runs (10 atoms, 256 k-points): from 14 s (bands at 126 k-points) to 35 s (bands at 320 k-points) on 16 vCPUs (AMD EPYC), summing to 2.6 min.", "BoltzTraP2, band interpolation and Boltzmann transport, 4 runs (10 atoms, 10 bands): from 5 s (50 irreducible k-points) to 8 s (702 irreducible k-points) on 4 vCPUs (AMD EPYC), summing to 26 s.", "Together these used 45 vCPU-minutes."]}}